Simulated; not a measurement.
{"formula": "Y3CuZn2", "space_group": "Cmmm", "property": "optical response and colour of a metal", "method": {"name": "r²SCAN", "program": "dft", "known_error": "In our tests on 21 metals, its reflectance near 633 nm missed the measured one by 4 percentage points in the median, but by 19 to 28 in copper, TiN and AuAl₂, and in an earlier test by 38 in VN."}, "notes": ["The spectrum is that of independent particles, without local fields or spin–orbit coupling. The free electrons' damping isn't calculated, but taken as 0.1 eV. The transitions between bands are smeared by 0.1 eV, and their lifetimes, which would smooth peaks and dips, are left out.", "A reflectance is a flat surface's at normal incidence, and the colour is that of its mirror reflection in daylight. They and ε are means over polarisations. The film is free-standing and has that mean ε, and the sunlight is AM1.5G. The sphere is far smaller than the wavelength, and a value for a range is a mean over photon energy. The dip is the lowest clear local minimum from 390 to 750 nm, and its place is only rough.", "The lowest plasmon is taken as the first energy at which ε₁ rises through zero with an ε₂ under 2, or under 5 if that zero is sharp. The strongest peak of energy loss can lie far higher. Over 8 eV ε₁ often grazes zero, so the plasmon can be many eV wide, and another zero could have counted. Its energy hasn't been tested against measurement."], "values": {"unscreened_plasma_energy_of_free_electrons_eV": 4.03, "least_unscreened_plasma_energy_over_polarisations_eV": 3.88, "polarisation_of_plasmon_and_onset": "none, as they are those of the mean ε", "lowest_plasmon_eV": 12.4, "interband_onset_eV": null, "reflectance_percent": {"450 nm": 43, "550 nm": 45, "633 nm": 48, "650 nm": 48}, "permittivity_at_633_nm": {"ε1": 0.29, "ε2": 14}, "dip_in_reflectance": {"wavelength_nm": 400, "reflectance_percent": 42}, "interband_ε2": {"0.5 eV": 45, "0.75 eV": 23, "1 eV": 21, "1.25 eV": 17, "1.5 eV": 15, "2 eV": 14, "3 eV": 11, "5 eV": 5.6}, "colour_CIELAB": {"L*": 73, "a*": 1, "b*": 2, "C*": 3}, "sunlight_absorbed_by_an_opaque_piece_percent": 46, "daylight_through_a_10_nm_film_percent": 33, "width_of_hyperbolic_range_eV": 0.0, "absorption_of_a_small_sphere_in_water_um2_per_um3": {"400 to 700 nm": 19, "700 to 1350 nm": 8.3}, "mean_interband_ε2_from_800_to_2500_nm": 22}, "structure": {"cell": {"a": 5.006, "b": 14.984, "c": 3.52}, "sites": [["Y", "2a", 0, 0, 0], ["Y", "4i", 0, 0.3379, 0], ["Cu", "2c", 0.5, 0, 0.5], ["Zn", "4j", 0, 0.1712, 0.5]], "relaxed_in": "r²SCAN", "starting_structure": "a calculated one from the Alexandria database"}, "ground_state": {"method": "r²SCAN", "program": "dft", "energy_above_hull_meV_per_atom": 11, "magnetic_order": "none"}, "notes_on_the_results": {"notes": ["The free electrons' plasma energy is 4.03 eV (3.9 along a, 4.0 along b and 4.2 along c). The mean ε₁ first rises through zero at 1.64 eV, but with an ε₂ of 15 that is too damped to count as a plasmon. The lowest zero that is sharp, or has little loss, is the plasmon at 12.40 eV.", "The mean ε₂ of the transitions between bands is already over 1 at 0.3 eV, the lowest energy that is looked at, so no onset is given. A clear window, in which it stays under 1 just above the plasmon, is looked for only where the plasmon lies under 5 eV.", "At 633 nm, by axis, ε is 0.73 + 14i along a, −0.12 + 15i along b and 0.27 + 14i along c.", "The absorption of a small sphere of it in water has no strong, clear peak between 0.5 and 5 eV, but rises to 95 μm² per μm³ by 5 eV. The sphere's plasmon needs ε₁ near −3.5 and a small ε₂.", "From 1.95 eV to 2.08 eV, ε₁ is negative for one polarisation and positive for another, and that is the widest of several such stretches. But to count as hyperbolic it has to be larger in size than ε₂ in both, and no such range is 0.05 eV wide. Within that stretch it comes nearest at 2.00 eV, where ε is 0.69 + 14i along a, −0.24 + 14i along b and 0.30 + 14i along c."]}, "run_times": {"this_property": ["r²SCAN single point with independent-particle optics (6 atoms, 432 k-points, 216-point k-mesh for the optics, 93 bands, k·p interpolation between the k-points): 72 s on 4 vCPUs (AMD EPYC)."]}}